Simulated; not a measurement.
{"formula": "ScAlTeO6", "space_group": "P-31c", "property": "point defect", "of": {"defect": "Al on Te's site"}, "method": {"name": "r²SCAN supercell at one k-point, searched from several starting structures in PBEsol, corrected for its size, and set against HSE06's band edges", "program": "VASP 6.6.1, with our DFT code for the band edges and the permittivity, and pydefect 0.10.1 for the correction", "known_error": "This sort of defect wasn't checked systematically, but donors' levels deeper than 0.1 eV were 0.4 eV from measured ones on average, and anion vacancies' 0.6 eV, and localised holes were up to 0.8 eV too deep; formation energies were 0.5 eV off for Schottky and Frenkel pairs, nearly all in halides, and a like calculation of neutral oxygen vacancies was 0.8 eV off."}, "notes": ["Charges from +1 to −3 were calculated, in a supercell of 72 atoms whose images lie 9.9 Å apart. There, at one mean-value k-point, away from Γ, VASP relaxed 17 defect structures with PBEsol, and then, with r²SCAN, the best at each charge that the defect held. A relaxation stops, often at its first step in the second functional, once it is predicted to gain under 4 meV more in the first or 8 meV in the second, and that gain is counted. One that runs out of steps may have up to 50 meV left. The size correction (after Kumagai and Oba) uses a static permittivity of 13.3 to 13.4 by axis.", "The remaining notes are on the crystal's structure and ground state.", "The gap in r²SCAN is typically 20 to 30% too narrow, by our tests."], "caution": "Some of these results are doubtful; see the notes after them.", "values": {"host_band_gap_eV": 5.29, "stable_charges": [0, -2, -3], "further_charges_may_be_stable": true, "transition_levels": [{"charges": "0/-2", "above_valence_band_eV": null, "below_conduction_band_eV": null}, {"charges": "-2/-3", "above_valence_band_eV": 2.45, "below_conduction_band_eV": 2.84, "kind": "hole localised at the defect"}], "formation_energy_with_fermi_level_at_valence_band_top_eV": {"0": 5.09, "-1": 6.96, "-2": 8.57, "-3": 11.02}, "formation_energy_with_fermi_level_in_mid_gap_eV": 3.08, "growth_for_these_energies": {"favours_the_defect": "most", "chemical_potentials_from_elements_at_0_K_eV": {"Al": -6.68, "Te": -1.47}, "in_equilibrium_with": ["the phases into which the crystal would decompose, in its place", "O₂ gas at 1000 K and 1 bar", "solid Al₂TeO₆ (structure by analogy)", "solid Sc₂TeO₆ from the Materials Project", "solid Sc₆TeO₁₂ (structure by analogy)"]}, "opposite_growth": {"chemical_potentials_from_elements_at_0_K_eV": {"Al": -6.84, "Te": -0.89}, "in_equilibrium_with": ["the phases into which the crystal would decompose, in its place", "solid Al₂TeO₆ (structure by analogy)", "solid TeO₂ from the Materials Project"], "adds_to_formation_energy_eV": 0.74}, "unpaired_electrons": {"0": 3, "-2": 1, "-3": 0}, "capture_of_a_carrier": {"charge_before": -2, "captures": "electron", "zero_phonon_line_eV": 2.84, "relaxation_energy_eV": 1.39, "mean_phonon_energy_meV": 61, "huang_rhys_factor": 22.7, "classical_barrier_to_nonradiative_capture_eV": 0.38, "emission_peak_if_radiative_eV": 1.45, "emission_width_at_300_K_eV": 0.75}}, "structure": {"cell": {"a": 4.957, "c": 9.149}, "sites": [["Sc", "2b", 0, 0, 0], ["Al", "2c", "1/3", "2/3", 0.25], ["Te", "2d", "2/3", "1/3", 0.25], ["O", "12i", 0.0026, 0.355, 0.1361]], "relaxed_in": "r²SCAN", "starting_structure": "a calculated one from the Alexandria database"}, "ground_state": {"method": "r²SCAN", "program": "our DFT code", "energy_above_hull_meV_per_atom": 24, "magnetic_order": "none"}, "notes_on_the_results": {"notes": ["Aligned by the mean electrostatic potential, HSE06's valence-band top lies 0.84 eV below r²SCAN's, and its conduction-band bottom 0.46 eV above r²SCAN's, whose gap is 3.99 eV with the supercell's settings. These values leave out spin–orbit coupling, which hardly changes the ground state's gap. Unless it is said below, a deep level stays put while those edges move, so its depth changes by that edge's shift.", "The level (0/−2) isn't settled, since if the localised hole comes out too deep, it comes out too near the valence band. The crossing (0/−3) doesn't depend on that, and lies 1.98 eV above the valence-band top. At the level (−2/−3) the hole is localised on a single O (one with 2 Al and 1 Sc neighbours). Its energy is taken from the orbital that it empties, in the distorted cell with that orbital filled, since r²SCAN would spread it out, and moves with the valence-band top from r²SCAN to HSE06.", "At a charge of −3, it has 6 O at 1.91 Å, where Te had 6 O at 1.92 Å. At a charge of 0, with three unpaired electrons and 89% of the atoms' spin on six O, it has 6 O at 1.87 Å, where Te had 6 O at 1.92 Å. At a charge of −2 the defect has the localised hole. 71% of its orbital is on one O, with 14% on another O nearby. The first O's 2 bonds to Al, of 1.83 to 1.91 Å, lengthen by between 0.04 and 0.08 Å, and its bond to Sc, of 1.96 Å, lengthens by 0.25 Å.", "These energies put the crystal 24 meV per atom above its competing phases of other formulas, which is within the functional's error, so it is taken as level with them, which narrows the chemical potentials' range or fixes them.", "At a charge of −2 the defect can capture an electron from the conduction-band bottom, which frees 2.84 eV. The atoms then move, by 2.1 amu^½ Å in mass-weighted distance, and give 1.39 eV to phonons, so the emission peaks at 1.45 eV. Of that relaxation, 0.50 eV is the correction for the cell's size, mostly for the ions' polarisation beyond it. The motion and its forces are only those within the cell. By the forces that set off that motion, the phonons' mean energy is 61 meV, and so the Huang–Rhys factor is 23. That makes the band 0.69 eV wide at half its height in the cold, and 0.75 eV at 300 K. The two states' parabolas cross 0.38 eV up, which is the classical barrier to capture without light. Any error in HSE06's gap passes into these energies. Stiff modes rule the phonons' mean energy, so the Huang–Rhys factor is a lower bound. The electron is taken from its band's edge, though by this method it first traps itself in this crystal, by 0.85 eV, which would lower the zero-phonon line by as much. In our tests in GaN, this method's emission peaks were 0.15 to 0.9 eV too low.", "At a charge of +1, r²SCAN's own state would be stable. It is left out, since this method can't put a further hole's energy on the same footing as the trapped first one's, so the defect may well turn positive.", "These further numbers aren't settled. A state at a charge of +1 isn't counted, since this method can't put a further, loosely held hole on the same footing as the trapped first one. If it is counted, then by r²SCAN's own states, at +1, 0, −1, −2 and −3, without the trapped one, (+1/0) lies 0.94 eV above the valence-band top.", "By this method a hole also traps itself in the perfect crystal, by 0.75 eV, so no more than the rest of its depth binds it to the defect.", "These numbers aren't settled, and are only for information. Counted from the valence-band top, the runs put the level (0/−2) at 1.74 eV.", "O₂ is taken as no richer than at 1000 K and 1 bar, and all else is at 0 K. With the Fermi level less than 1.62 eV below the conduction-band bottom its energy is below zero, so it would form until it had pushed the Fermi level back.", "The size correction reaches 1.8 eV, so the energy at a charge of −3 is less sure. Each charge's spin was chosen at a k-point that splits degenerate levels, and in PBEsol unless another came close there, so a higher one may be the true one. Only the nearest neighbours are listed, so longer bonds may be left out. HSE06 often makes so wide a gap too narrow, by a few tenths of an eV or, in the widest, by over 2 eV, so levels may lie further from one edge or both than is given, and one just inside the true gap may be missed. The edges' error also passes into the formation energies of charged states, and of those with a shallow or localised carrier."]}, "run_times": {"this_property": ["Our DFT code, r²SCAN single point (18 atoms, 75 k-points): 7 s on 4 vCPUs (AMD EPYC).", "Our DFT code, HSE06 single point with band energies (18 atoms, 32 k-points, bands at 3 k-points): 35 s on 16 vCPUs (AMD EPYC).", "Our DFT code, r²SCAN single point with band energies (18 atoms, 144 k-points, bands at 4 k-points): 12 s on 4 vCPUs (AMD EPYC).", "Our DFT code, r²SCAN DFPT Γ-point phonons, permittivity and Born charges with their ground state (18 atoms, 75 k-points, further k-points of its own for the field's response): 35 s on 16 vCPUs (AMD EPYC).", "pydefect, finite-size charge corrections, 25 runs: 1 to 3 s each on 4 vCPUs, summing to 56 s.", "Its runs, timed or not, include those on the perfect crystal, and any on an element, but not those behind its hull of competing phases."]}}